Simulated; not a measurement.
{"formula": "ScZr5In2", "space_group": "Pbam", "property": "Bader charges", "method": {"name": "r²SCAN, with Bader's analysis of the density", "program": "our DFT code", "known_error": "In our tests on over 100 crystals, our DFT code's and VASP's mean charges of an element differed by 0.01 e in the median, and by about 0.3 e at most, in perchlorates, where our DFT code's match a calculation with all the electrons."}, "notes": ["A Bader charge is not an oxidation state: in a salt it's usually smaller, and in an alloy it also counts how the atoms share the space.", "Our own script averages the atoms' charges, and gives any maximum of the density on a bond between two like atoms of a non-metal or metalloid to those atoms.", "Electrons between the atoms, as in an electride, count as an atom's unless the density has a maximum there."], "structure": {"cell": {"a": 6.335, "b": 12.621, "c": 4.463}, "sites": [["Sc", "2a", 0, 0, 0], ["Zr", "2c", 0, 0.5, 0], ["Zr", "4g", 0.0089, 0.2505, 0], ["Zr", "4h", 0.2418, 0.6284, 0.5], ["In", "4h", 0.2431, 0.8772, 0.5]], "relaxed_in": "r²SCAN", "starting_structure": "a calculated one from the Alexandria database"}, "values": {"mean_charges_e": {"Sc": 1.19, "Zr": 0.4, "In": -1.59}, "mean_basin_volumes_Å3": {"Sc": 13.4, "Zr": 21.0, "In": 29.9}}, "ground_state": {"method": "r²SCAN", "program": "our DFT code", "energy_above_hull_meV_per_atom": 18, "magnetic_order": "none"}, "run_times": {"this_property": ["Our DFT code, r²SCAN single point with Bader charges (16 atoms, 252 k-points): 20 s on 16 vCPUs (AMD EPYC)."]}}